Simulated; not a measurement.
{"formula": "Mg2GeI6", "space_group": "P-31m", "property": "relaxed structure and formation energy", "method": {"name": "r²SCAN+rVV10", "program": "our DFT code", "known_error": "On layered crystals in our tests, it missed measured formation enthalpies by 0.08 eV per atom and volumes by 1.9% on average. Its competing phases and elements may have used any of our builds. Put on one zero, their energies agreed within 0.13 meV per atom in nine of ten, but about one magnetic run in fifty ended in another state."}, "notes": ["A learned potential took the relaxation's first steps, and DFT finished it. No distortion of lower symmetry was looked for, except any that an order of spins or orbitals brings, so the crystal may be unstable against one.", "The values with spin–orbit coupling rest on a further run, with no atom moved. All the others leave it out. In our tests on six compounds, our DFT code and VASP differed by 0.01 eV per atom on average in the coupling's effect on the formation energy.", "The hull is built from a list of measured and predicted phases of these elements, in the same method. Most of those were relaxed by a learned potential and then loosely by DFT, which in a few left the potential's cell as it was.", "The formation energy is relative to hcp Mg, diamond Ge and solid I₂.", "Our list of phases has no other structure of this formula, so none was compared.", "The gap of a halide in r²SCAN+rVV10 is typically 25 to 35% too narrow, by our tests."], "structure": {"cell": {"a": 7.251, "c": 6.878}, "sites": [["Mg", "2c", "1/3", "2/3", 0], ["Ge", "1a", 0, 0, 0], ["I", "6k", 0.3407, 0, 0.2454]], "relaxed_in": "r²SCAN+rVV10", "before_relaxation": {"source": "a calculated one from the Alexandria database", "space_group": "P-31m", "cell": {"a": 7.35, "c": 7.702}, "sites": [["Mg", "2c", "1/3", "2/3", 0], ["Ge", "1a", 0, 0, 0], ["I", "6k", 0.3418, 0, 0.2195]]}}, "values": {"formation_energy_eV_per_atom": -0.916, "energy_above_hull_meV_per_atom": 2, "cohesive_energy_eV_per_atom": 2.74, "band_gap_eV": 2.97, "gap_is_direct": false, "least_direct_gap_eV": 3.14, "density_g_per_cm3": 4.68, "volume_Å3_per_atom": 34.8, "magnetic_order": "none", "formation_energy_with_spin_orbit_eV_per_atom": -0.898, "band_gap_with_spin_orbit_eV": 2.89, "least_direct_gap_with_spin_orbit_eV": 3.03, "dimensions_of_bonding": 2, "is_polar": false, "nearest_neighbours_Å": {"Mg–I": 2.93, "Ge–I": 2.99}, "neighbours": {"Mg": "6 I at 2.93 Å [MgI₆ octahedron]", "Ge": "6 I at 2.99 Å [GeI₆ octahedron]", "I": "2 Mg at 2.93 Å and 1 Ge at 2.99 Å"}, "lowest_mixture_of_other_formulas": [{"formula": "MgI2", "space_group": "P-3m1", "share_of_atoms": 0.667, "formation_energy_eV_per_atom": -1.223, "structure_is_from": "the Materials Project"}, {"formula": "GeI2", "space_group": "R-3m", "share_of_atoms": 0.333, "formation_energy_eV_per_atom": -0.307, "structure_is_from": "the Materials Project"}], "energy_above_that_mixture_meV_per_atom": 2}, "notes_on_the_results": {"notes": ["Through its 6 I, Mg shares edges with 3 Mg and 3 Ge. Through its 6 I, Ge shares edges with 6 Mg.", "The strongest bonds, judged by their lengths, form layers, and the shortest contact between those is I–I at 4.20 Å.", "No moments survive from a start with parallel spins.", "The band gap is indirect, from a point near k = (0.06, 0.02, 0.5) to a point near k = (0.32, 0.29, 0.22). The least direct gap lies at A. Here k is in the reciprocal axes of the conventional cell."]}, "run_times": {"relaxation_and_ground_state": ["The learned potential PET-MAD, first guess at the structure, which DFT may not use (9 atoms): 11 s on 4 vCPUs (AMD EPYC).", "Our DFT code, r²SCAN+rVV10 single point, 2 runs (9 atoms): 7 s (3×3×3 k-mesh) and 15 s (4×4×4 k-mesh, spin-polarised) on 4 vCPUs.", "Our DFT code, r²SCAN+rVV10 relaxation, 2 runs (9 atoms): 5 s (4×4×4 k-mesh, 6 steps) and 7 s (150 k-points, 2 steps) on 16 vCPUs (AMD EPYC).", "Our DFT code, r²SCAN+rVV10 single point with band energies, 3 runs (9 atoms, 4×4×4 k-mesh): from 10 s (bands at 9 k-points) to 15 s (bands at 35 k-points) on 4 vCPUs, summing to 38 s.", "Our DFT code, r²SCAN+rVV10+SOC single point with band energies (9 atoms, 3×3×3 k-mesh, bands at 10 k-points): 10 s on 16 vCPUs (AMD EPYC).", "Together these used 11 vCPU-minutes."]}}